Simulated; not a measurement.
{"formula": "Rb4HgF7", "space_group": "C2/m", "property": "effective masses", "method": {"name": "r²SCAN without spin–orbit coupling or phonons, as the bare bands' conductivity masses, averaged over each edge's carriers at 300 K", "program": "The DFT code and BoltzTraP2 26.3.1"}, "notes": ["A carrier's mass is the harmonic mean over directions.", "The distance to the next band is the least at one k-point, among the states within 0.1 eV of the edge.", "The masses are averaged over magnetic domains.", "The moments are held in their order, which a real crystal may have lost at 300 K. Another order, even of nearly the same energy, can halve or double a heavy mass.", "Values are capped at 50 mₑ. A heavier mass is only rough, and the interpolation's noise can make it far too light.", "The remaining notes are on the crystal's structure and ground state.", "r²SCAN can choose the wrong magnetic order, or give one to a crystal that really has none."], "caution": "Some of these results are doubtful; see the notes after them.", "structure": {"cell": {"a": 13.716, "b": 4.751, "c": 9.231, "beta": 124.73}, "sites": [["Rb", "4i", 0.2634, 0, 0.6581], ["Rb", "4i", 0.423, 0, 0.2336], ["Hg", "2a", 0, 0, 0], ["F", "2b", 0, 0.5, 0], ["F", "4i", 0.0743, 0, 0.2681], ["F", "4i", 0.1643, 0, 0.0301], ["F", "4i", 0.3586, 0, 0.4614]], "relaxed_in": "r²SCAN", "starting_structure": "a calculated one from the Alexandria database"}, "values": {"electron_mass_mₑ": 47, "electron_masses_by_direction_mₑ": {"along a": 18, "along b": "over 50", "normal to the ab plane": "over 50"}, "electron_density_of_states_mass_mₑ": 16, "effective_density_of_conduction_states_at_300_K_per_cm3": 1.7e+21, "distance_to_the_next_conduction_band_of_its_spin_eV": 3.72, "hole_mass_mₑ": 2.8, "hole_masses_by_direction_mₑ": {"along b": 0.96, "at 6° from the normal to the bc plane": 35, "at 6° from c": "over 50"}, "hole_density_of_states_mass_mₑ": 8.7, "effective_density_of_valence_states_at_300_K_per_cm3": 6.4e+20, "distance_to_the_next_valence_band_of_its_spin_eV": 0.0}, "ground_state": {"method": "r²SCAN", "program": "dft", "energy_above_hull_meV_per_atom": 10, "magnetic_order": "antiferromagnetic", "kind_of_order_is_decided_in_this_method": false}, "notes_on_the_results": {"notes": ["Electrons: 18.3 mₑ along a, 150 along b and 360 normal to the ab plane, with a harmonic mean of 46.8. Their density-of-states mass, with all bands and valleys, is 16.4 mₑ. At the edge's own wavevector, the next band of its spin lies 4.37 eV higher. Among the states within 0.1 eV of the edge, that vertical distance falls to about 3.72 eV.", "Holes: 0.96 mₑ along b, 34.7 at 6° from the normal to the bc plane and 200 at 6° from c, with a harmonic mean of 2.79. Their density-of-states mass, with all bands and valleys, is 8.67 mₑ. At the edge's own wavevector, the next band of its spin lies 0.11 eV lower. Among the states within 0.1 eV of the edge, that vertical distance falls to zero.", "The gap of these bands, 0.58 eV, is well under HSE06's, 1.76, so their edges may be other states than the real ones, or have other shapes.", "The magnetic cell is twice as large as the crystal's primitive cell. That folds the bands, so the next band can be the same one, brought from another wavevector.", "A check of the slopes at some points suggests that the interpolation makes the holes about 11% too heavy.", "The remaining notes are on the crystal's structure and ground state.", "The magnetic order is undecided, since the lowest states are too close to rank with confidence.", "The gap depends on the order: in r²SCAN and on the same k-points, another state, with a net moment of 1.0 μB per formula unit, has a gap that is 0.14 eV narrower.", "At its size, the gap in r²SCAN is typically 20 to 40% too narrow, by our tests, and can be under half the real one."], "on_the_method": {"known_error": "We have no test on magnets or on bands as narrow as its electrons', whose masses depend strongly on the functional, and whose real carriers often hop as small polarons."}}, "run_times": {"this_property": ["r²SCAN single point with band energies, 6 runs (24 atoms, 96 k-points, spin-polarised): from 28 s (bands at 1 k-point) to 1.8 min (bands at 299 k-points) on 16 vCPUs, summing to 6.7 min.", "BoltzTraP2, band interpolation and Boltzmann transport (24 atoms, 28 bands, 591 irreducible k-points): 11 s on 4 vCPUs (Intel Xeon).", "Together these used 1.8 vCPU-hours."]}}